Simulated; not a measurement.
{"formula": "LiTlNd2Mo4O16", "space_group": "C2/c", "property": "point defect", "of": {"defect": "Pb on Tl's site"}, "method": {"name": "r²SCAN supercell at one k-point, searched from several starting structures in PBEsol, relaxed in VASP, given its energies by single points in our DFT code, corrected for its size, and set against HSE06's band edges", "program": "VASP 6.6.1 for the supercells' structures, with our DFT code for their energies, our DFT code for the band edges and the permittivity, and pydefect 0.10.1 for the correction", "known_error": "Twenty donors' levels were 0.15 eV from measured ones on average, but the seven deeper than 0.1 eV were 0.4 off and the worst 1.4; formation energies were 0.5 eV off for Schottky and Frenkel pairs, nearly all in halides, and a like calculation of neutral oxygen vacancies was 0.8 eV off. All those tests but the oxygen vacancies' had VASP's energies for the supercells, and not our DFT code's. The cells weren't relaxed again in our DFT code, which would usually change the energies only slightly. A capture's relaxation and emission peak are more sensitive to that."}, "notes": ["Charges from +1 to −1 were calculated, in a supercell of 144 atoms whose images lie 10.3 Å apart. There, at one mean-value k-point, away from Γ, VASP relaxed twelve defect structures with PBEsol, and then, with r²SCAN, the best at each charge that the defect held. A relaxation stops, often at its first step in the second functional, once it is predicted to gain under 4 meV more in the first or 8 meV in the second, and that gain is counted. One that runs out of steps may have up to 50 meV left. The size correction (after Kumagai and Oba) uses a static permittivity of 11.8 to 16.1 by axis.", "Only the nearest neighbours are listed, so longer bonds may be left out. In such a compound of Mo and Tl, HSE06's gap may be too wide as well as too narrow, and the levels' depths err with it. The edges' error also passes into the formation energies of charged states, and of those with a shallow or localised carrier.", "The remaining notes are on the crystal's structure and ground state.", "Nd is calculated as trivalent, with its 4f electrons held in the core, so their moment and levels are left out. Its PAW file is pslibrary's, regenerated with an added f projector that was set by agreement with VASP.", "The gap in r²SCAN is usually too narrow, but the 4f levels that are left out, above all Pr's and Tb's, can really lie inside a wide gap, and make the real one narrower still.", "The ground state's values with spin–orbit coupling are our DFT code's without it, plus the changes that VASP finds in r²SCAN, since our DFT code can't add it with our PAW files that hold 4f electrons in the core."], "caution": "Some of these results are doubtful; see the notes after them.", "structure": {"cell": {"a": 5.331, "b": 12.956, "c": 19.656, "beta": 93.43}, "sites": [["Li", "4e", 0, 0.1848, 0.25], ["Tl", "4e", 0, 0.4649, 0.25], ["Nd", "8f", -0.0001, 0.3536, 0.0337], ["Mo", "8f", 0.0127, 0.2474, 0.6495], ["Mo", "8f", 0.0168, 0.0621, 0.0929], ["O", "8f", 0.1024, 0.0936, 0.3298], ["O", "8f", 0.1263, 0.3635, 0.8296], ["O", "8f", 0.1509, 0.1658, 0.0431], ["O", "8f", 0.1704, 0.2611, 0.5694], ["O", "8f", 0.2222, 0.044, 0.6022], ["O", "8f", 0.231, 0.2119, 0.715], ["O", "8f", 0.235, 0.1561, 0.8651], ["O", "8f", 0.2452, 0.4802, 0.5401]], "relaxed_in": "r²SCAN", "starting_structure": "a calculated one from the Materials Project"}, "values": {"host_band_gap_eV": 3.81, "stable_charges": [1, 0], "further_charges_may_be_stable": true, "transition_levels": [{"charges": "+1/0", "above_valence_band_eV": 2.59, "below_conduction_band_eV": 1.22, "kind": "electron localised at the defect"}], "formation_energy_with_fermi_level_at_valence_band_top_eV": {"+1": -2.71, "0": -0.12}, "formation_energy_with_fermi_level_in_mid_gap_eV": -0.81, "growth_for_these_energies": {"favours_the_defect": "most", "chemical_potentials_from_elements_at_0_K_eV": {"Pb": -0.24, "Tl": -0.38}, "in_equilibrium_with": ["solid Li₂MoO₄ from the Materials Project", "solid Nd₂Mo₃O₁₂ from the Materials Project", "solid MoO₂ from the Materials Project", "solid PbMoO₄ from the Materials Project", "solid Nd₂MoO₆ from the Materials Project"]}, "unpaired_electrons": {"+1": 0, "0": 1}, "capture_of_a_carrier": {"charge_before": 0, "captures": "hole", "zero_phonon_line_eV": 2.59, "relaxation_energy_eV": 0.92, "mean_phonon_energy_meV": 79, "huang_rhys_factor": null, "classical_barrier_to_nonradiative_capture_eV": 0.76, "emission_peak_if_radiative_eV": 1.67, "emission_width_at_300_K_eV": 0.67}}, "ground_state": {"method": "r²SCAN", "program": "our DFT code", "energy_above_hull_meV_per_atom": 0, "magnetic_order_without_4f_moments": "none"}, "notes_on_the_results": {"notes": ["Its formation energy is below zero at every Fermi level, so either the crystal takes up this defect in bulk, or a competing phase that would limit it isn't listed.", "Aligned by the mean electrostatic potential, HSE06's valence-band top lies 0.39 eV below r²SCAN's, and its conduction-band bottom 0.38 eV above r²SCAN's, whose gap is 3.05 eV with the supercell's settings. These values leave out spin–orbit coupling, which hardly changes the ground state's gap. The 4f electrons of Nd are held in the core, so any band edge, level or trapping that they would bring is left out. Unless it is said below, a deep level stays put while those edges move, so its depth changes by that edge's shift.", "The formation energies and levels are from single points in our DFT code with r²SCAN, at the same k-point, on the structures that VASP relaxed: the perfect cell's and the defect's at charges of +1, 0 and −1, and also as the trapped electron distorts it. The elements' energies are our DFT code's too, as the chemical potentials are. The structures, the spins, the orbitals that decide which states count and the relaxation that follows a capture are VASP's. So are r²SCAN's own gap and band edges above, and the energy by which the perfect crystal traps a carrier, which therefore compares only roughly with the energies here. Our DFT code holds the 4f electrons of Nd in the core too, with an f projector that was set by agreement with VASP.", "At the level (+1/0) the electron is localised on a single Mo (one with 4 O neighbours). Its energy is taken from the orbital that it fills, in the distorted cell with that orbital empty, since r²SCAN would spread it out, and moves with the conduction-band bottom from r²SCAN to HSE06. It isn't known whether the defect can turn negative, since no starting structure put a second electron into the first one's distortion.", "At a charge of +1, it has 7 O at 2.52 to 2.91 Å, where Tl had 10 O at 2.77 to 3.18 Å (of which 3 O are now 3.46 to 3.58 Å away), and lies 0.5 Å off the site. At a charge of 0 the defect has the localised electron. 69% of its orbital is on one Mo, with 18% in all on two O nearby. The Mo's 4 bonds to O, of 1.72 to 1.82 Å, lengthen by 0.07 Å. Farther out, one Pb at 4.85 Å moves most, by 0.99 Å inwards.", "At a charge of 0 the defect can capture a hole from the valence-band top, which frees 2.59 eV. The atoms then move, and give 0.92 eV to phonons, so the emission peaks at 1.67 eV. Of that relaxation, 0.18 eV is the correction for the cell's size, mostly for the ions' polarisation beyond it. The motion and its forces are only those within the cell. By the forces that set off that motion, the phonons' mean energy is 79 meV, and so the Huang–Rhys factor is 12. That makes the band 0.63 eV wide at half its height in the cold, and 0.67 eV at 300 K. The two states' parabolas cross 0.76 eV up, which is the classical barrier to capture without light. Any error in HSE06's gap passes into these energies. Stiff modes rule the phonons' mean energy, and far softer ones may rule the atoms' motion, so that Huang–Rhys factor can't be trusted. The hole is taken from its band's edge, though by this method it first traps itself in this crystal, by 0.63 eV, which would lower the zero-phonon line by as much. In our tests in GaN, this method's emission peaks were 0.15 to 0.9 eV too low.", "Spin–orbit coupling is left out, and could move a level in the 6p shell of Pb by half an eV or more, though hardly one in its 6s shell. At a charge of −1 the extra electrons spread widely from each of the search's usual starting structures that settled in PBEsol, whose conduction band lies too low. A DX centre isn't ruled out.", "By this method an electron also traps itself in the perfect crystal, by 0.88 eV, so no more than the rest of its depth binds it to the defect.", "O₂ is taken as no richer than at 1000 K and 1 bar, and all else is at 0 K. With the Fermi level less than 2.71 eV above the valence-band top its energy is below zero, so it would form until it had pushed the Fermi level back."]}, "run_times": {"this_property": ["Our DFT code, r²SCAN single point, 2 runs (48 atoms): 14 s (20 k-points) and 26 s (75 k-points) on 16 vCPUs (Intel Xeon).", "Our DFT code, HSE06 single point with band energies (48 atoms, 12 k-points, bands at 2 k-points): 4.5 min on 32 vCPUs (Intel Xeon).", "Our DFT code, r²SCAN single point with band energies (48 atoms, 45 k-points, bands at 4 k-points): 31 s on 16 vCPUs (Intel Xeon).", "Our DFT code, r²SCAN DFPT Γ-point phonons, permittivity and Born charges with their ground state (48 atoms, 20 k-points, 72-point k-mesh for the field's response in a reduced basis): 1.8 h on 16 vCPUs (Intel Xeon).", "pydefect, finite-size charge corrections, 21 runs: 2 to 12 s each on 4 vCPUs, summing to 89 s.", "Our DFT code, r²SCAN single point, 5 runs (144 atoms, 1 k-point): from 29 s to 2.9 min (spin-polarised) on 16 vCPUs (Intel Xeon), summing to 6.2 min.", "Our DFT code, r²SCAN single point with band energies (48 atoms, 45 k-points, bands at 13 k-points): 1.7 min on 16 vCPUs (Intel Xeon).", "Its runs, timed or not, include those on the perfect crystal, and any on an element, but not those behind its hull of competing phases."]}}